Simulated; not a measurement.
{"formula": "C8H2Cl2O4Zn", "space_group": "P2_1/c", "property": "refractive index and optical absorption", "method": {"name": "r²SCAN+rVV10 by independent particles, moved to HSE06's gap, without excitons, local fields, phonons or spin–orbit coupling", "program": "dft", "known_error": "In our tests on 54 crystals with direct gaps over 1.2 eV, it missed the refractive index measured below the gap by 3% on average, while Abbe numbers were about a quarter too high, and absorption near the edge was often only half the measured."}, "notes": ["Local fields would lower the index and the absorption most for light polarised perpendicular to its layers. In our tests on four layered semiconductors, that index less the one within the layers was 0.2 to 0.6 too high, so a large birefringence may be half the real one, and a small one many times too small or of the wrong sign.", "The onsets share the error of HSE06's gap. In our tests on 150 semiconductors to which it gave 1 to 4 eV, HSE06 missed the measured gap by 0.3 eV on average, and was up to about 1 eV too narrow in ionic ones.", "Coordinates of k are in the reciprocal axes of the conventional cell.", "The remaining notes are on the crystal's structure and ground state.", "The gap in r²SCAN+rVV10 is typically 20 to 30% too narrow, by our tests."], "structure": {"cell": {"a": 16.872, "b": 7.081, "c": 7.336, "beta": 98.01}, "sites": [["Zn", "4e", 0.0646, 0.2329, 0.1554], ["H", "4e", 0.2202, 0.1477, 0.9611], ["H", "4e", 0.3044, 0.4812, 0.041], ["C", "4e", 0.0951, 0.5914, 0.4025], ["C", "4e", 0.1478, 0.5086, 0.941], ["C", "4e", 0.181, 0.6402, 0.4516], ["C", "4e", 0.2051, 0.6712, 0.9713], ["C", "4e", 0.2385, 0.4983, 0.48], ["C", "4e", 0.2851, 0.6269, 0.0236], ["C", "4e", 0.3184, 0.5418, 0.5327], ["C", "4e", 0.3419, 0.7308, 0.5575], ["O", "4e", 0.0492, 0.7271, 0.3477], ["O", "4e", 0.0712, 0.0776, 0.9158], ["O", "4e", 0.1111, 0.0364, 0.572], ["O", "4e", 0.1466, 0.0775, 0.2907], ["Cl", "4e", 0.3878, 0.1375, 0.0695], ["Cl", "4e", 0.4393, 0.7076, 0.132]], "relaxed_in": "r²SCAN+rVV10", "starting_structure": "a measured one from the Crystallography Open Database"}, "values": {"refractive_index_at_long_wavelengths": 1.82, "electronic_permittivity": 3.31, "refractive_index_at_589_nm": 1.87, "refractive_index_at_589_nm_by_polarisation": {"at 8° from c": 1.61, "along b": 1.93, "nearly perpendicular to the bc plane": 2.05}, "birefringence_at_long_wavelengths": 0.376, "birefringence_at_589_nm": 0.439, "abbe_number": 20, "onset_of_direct_absorption_at_1_per_μm_eV": 4.11, "onset_above_band_gap_eV": 0.12, "onset_of_direct_absorption_at_10_per_μm_eV": 4.32, "direct_absorption_at_589_nm_per_μm": 0, "efficiency_of_an_ideal_solar_cell_0.5_μm_thick_by_direct_absorption_percent": 0.0}, "ground_state": {"method": "r²SCAN+rVV10", "program": "dft", "energy_above_hull_meV_per_atom": 252, "magnetic_order": "none"}, "notes_on_the_results": {"notes": ["Every transition is moved up by 0.80 eV, which makes the least direct gap 4.00 eV, as in HSE06. That is also its band gap.", "The transition across r²SCAN+rVV10's least direct gap, at the zone-boundary point k = (0.5, 0, 0), is forbidden or nearly so: its Kane energy 2|p|²/m is under 0.01 eV. The first transition at that point whose mean Kane energy is 1 eV or more lies 0.50 eV higher.", "Some polarisation reaches 1 per μm at 4.00 eV, and at 4.43 eV all of them do, a spread of 0.42 eV. The first polarisation lies along b and the last at 9° from c, 90° apart.", "Up to 11 eV, the mean ε₂, smoothed by 0.1 eV, has 5 peaks, of which the lowest in energy and the most prominent are 4.4 at 4.7 eV, 4.0 at 5.5 eV, 2.1 at 8.0 eV and 1.9 at 9.6 eV."]}, "run_times": {"this_property": ["HSE06 single point with band energies (68 atoms, 9 k-points, bands at 7 k-points): 48 s on 32 vCPUs (AMD EPYC).", "r²SCAN+rVV10 single point with independent-particle optics (68 atoms, 24 k-points, 12-point k-mesh for the optics, 359 bands, k·p interpolation between the k-points): 66 s on 16 vCPUs (AMD EPYC).", "r²SCAN+rVV10 single point with independent-particle optics (68 atoms, 24 k-points, 1 k-point for the optics, 103 empty bands): 37 s on 16 vCPUs (AMD EPYC).", "Together these used 53 vCPU-minutes."]}}